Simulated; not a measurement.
{"formula": "ScAl2", "space_group": "Fd-3m", "property": "relaxed structure and ground state", "method": {"name": "PBE", "program": "VASP 6.6.1", "in_general": "The crystal is relaxed with density functional theory in VASP, a plane-wave PAW code, using PBE, a GGA functional, with spin. DFT starts from a learned potential's guess (PET-MAD or PET-OMat) where that lies near the starting structure, and from the starting structure too where the guess goes far. A few collinear magnetic orders are tried wherever a moment survives, and the relaxation keeps the starting symmetry unless such an order lowers it. All this is at 0 K, for perfectly ordered crystals, without zero-point energy, spin–orbit coupling, a Hubbard U or long-range dispersion forces. VASP gives the energies, forces and stresses, and our own optimiser moves the atoms and the cell, with the stress corrected for the finite cutoff."}, "structure": {"origin_choice": 2, "cell": {"a": 7.585}, "sites": [["Sc", "8a", 0.125, 0.125, 0.125], ["Al", "16d", 0.5, 0.5, 0.5]], "relaxed_in": "PBE", "starting_structure": "a calculated one from the Materials Project", "before_relaxation": {"space_group": "Fd-3m", "origin_choice": 2, "cell": {"a": 7.555}, "sites": [["Sc", "8a", 0.125, 0.125, 0.125], ["Al", "16d", 0.5, 0.5, 0.5]]}}, "values": {"volume_Å3_per_atom": 18.18, "density_g_per_cm3": 3.01, "formation_energy_eV_per_atom": -0.486, "band_gap_eV": 0.0, "magnetic_order": "none"}, "notes_on_the_results": {"notes": ["Relaxed ScAl₂: space group Fd-3m, 6 atoms in the primitive cell, 18.18 Å³ per atom, 3.01 g/cm³", "Neighbours: Sc has 12 Al at 3.14 Å and 4 Sc at 3.28 Å. Al has 6 Al at 2.68 Å and 6 Sc at 3.14 Å [icosahedron].", "Formation energy: −0.486 eV per atom, from hcp Sc (space group P6_3/mmc) and fcc Al (space group Fm-3m).", "Magnetism: no moments. No lower state came from starting with parallel spins.", "Band gap (PBE): none, so it is a metal. The density of states at the Fermi level, averaged over about 0.1 eV, is 0.63 per eV per atom."]}, "run_times": {"this_calculation": ["VASP, PBE single point, 4 runs (6 atoms): from 17 s (6×6×6 k-mesh, spin-polarised, light settings) to 22 s (4×4×4 k-mesh, spin-polarised, light settings) on 16 vCPUs (AMD EPYC), summing to 76 s.", "The learned potential PET-OMat, finite-difference Hessian to precondition DFT's relaxation (6 atoms): 6 s on 4 vCPUs (Intel Xeon).", "VASP, PBE relaxation (6 atoms, 6×6×6 k-mesh, 2 steps): 28 s on 16 vCPUs (AMD EPYC).", "VASP, PBE single point with band energies (6 atoms, 432 k-points, bands at 45 k-points): 35 s on 16 vCPUs (AMD EPYC).", "Together these used 37 vCPU-minutes."]}}